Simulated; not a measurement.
{"what": "The passage of one Mo atom through monolayer 1H-TaS₂ with no defect.", "series": ["Metals through monolayer 1H-TaS₂ with no defect (the metal changes)", "Mo through openings in monolayer 1H-TaS₂ (the opening changes)", "Mo through sheets with no defect (the sheet changes)"], "method": "Plane-wave PAW DFT in our DFT code, with a smooth cutoff about 450 eV, Gaussian smearing of 0.1 eV, a dipole correction and a search for lower electronic states at each minimum and top. Structures, and every value that names no other method, are from rev-vdW-DF2 on a shifted 2×2 k-mesh, at its own lattice constant. The values of r²SCAN+rVV10, RPBE are single points at those structures, and not their own minima or saddles. RPBE has no dispersion. In our tests r²SCAN+rVV10 made cells of this sheet magnetic with no guest, which is probably false and makes that method's values noisy. Each value under energies includes the change that rev-vdW-DF2 gave on a shifted 4×4 k-mesh. The periodic cell is neutral, with one guest, and the sheet free-standing, with no substrate, metal film or field. Energies are static, with no zero-point or thermal terms, and with collinear spin and no spin–orbit coupling.", "search": "The learned potential PET-MAD-S 1.6 proposed the structures: it dropped the atom on up to ten spots of each face (or of one, where they're alike) and put it at 16 random places in the sheet, all within 2.5 Å of the cell's middle, and relaxed 11 ways through, of which 3 had their minima relaxed in DFT. The minima and tops given here were then relaxed in rev-vdW-DF2, with every atom free and the cell fixed, the tops by a climbing elastic band. The atom was also dropped on any of the usual sites that those lacked in rev-vdW-DF2 itself. The path is the lowest over all those hops, which may be joined through copies by symmetry. Hops that looked far lower than the highest weren't climbed. No path was tried on which the atom stays behind in place of one of the sheet's, so a lower route may exist.", "lab_check": "The barriers are unchecked, as we found no measured one for a metal's passage through a known opening. Against related measurements, mostly on supported sheets or bulk crystals, r²SCAN+rVV10 missed two of our marks. Taking a top under the free atom's energy plus 0.3 eV as passable, it gave 4 of 5 reported outcomes (3 of them inferred with DFT's help), but not the only one that was blocked, Au at bilayer silica. For K on graphene it gave a binding 46% (0.46 eV) stronger, and a height just over 7% lower, than those on graphite, against marks of 25% and 7%. It met our marks on 6 bond lengths in graphene's holes (1.2% off on average; 4 are EXAFS fits of N-doped carbon powders) and on adatoms' sites and magnetism (5 of 6 right, but not Co's site).", "known_errors": "The search can miss a lower path or minimum. A second one, with other random starts and twice the effort, moved 5 of 58 random cases' barriers by over 0.1 eV: one down by 0.4 eV (53%), and four up by 8 to 14%. Another learned potential led DFT to a barrier over 0.1 eV lower in 2 of 27 (by 4 to 5%), and to such a deeper minimum in 1 of 28 (by 7% of its binding). Cells about twice as large moved 10 barriers by 0.05 eV on average (1.5% of their mean, but 45% of the smallest), and their binding energies by up to 7%, though the cases that depend most on the k-mesh weren't among them. In 4 cases VASP, on the same structures, differed by up to 0.02 eV in the barrier (at most 8%) and up to 0.13 eV in the binding energy (29% of that one).", "definitions": "A minimum counts if the guest has pulled none of the sheet's atoms from its place, or else only where no other was found. A landing is the lowest such one that an atom dropped from that side relaxed into, which can lie within the sheet, or at which the proposed paths stopped at over 2.1 Å from the middle on that side, if the way from there has the same top. A barrier is the path's top over that landing, so it leaves out the energy to get away again afterwards. The binding energy is the free atom's and the empty sheet's, less that of the deepest minimum that counts, which needn't lie on the path. A height is over the sheet's middle plane, as that lies about the atom. The solid metal is bcc Mo.", "empty_sheet": {"cell": "Ta16S32", "unstrained_lattice_constant_A": 3.325, "faces_are_alike": true, "widest_straight_channel_radius_to_the_nuclei_A": 1.92, "cell_moment_muB": {"rev-vdW-DF2": 0.0, "r²SCAN+rVV10": 0.02, "RPBE": 0.05}, "work_function_of_the_upper_face_eV": 6.12}, "free_atom_moment_muB": {"rev-vdW-DF2": 6.0, "r²SCAN+rVV10": 6.0, "RPBE": 6.0}, "outcome": "A trap lies on the path, out of which the atom has to climb about 2.5 eV in rev-vdW-DF2, more than the barrier from above.", "energies": {"barrier_from_above_eV": {"rev-vdW-DF2": 2.25, "r²SCAN+rVV10": 2.41, "RPBE": 2.14}, "binding_energy_eV": {"rev-vdW-DF2": 5.22, "r²SCAN+rVV10": 3.91, "RPBE": 4.01}, "top_over_the_free_atom_eV": {"rev-vdW-DF2": -2.77, "r²SCAN+rVV10": -1.4, "RPBE": -1.71}, "top_over_the_deepest_minimum_eV": {"rev-vdW-DF2": 2.45, "r²SCAN+rVV10": 2.51, "RPBE": 2.3}, "deepest_minimum_over_the_solid_metal_eV": {"rev-vdW-DF2": 1.55}, "top_over_the_solid_metal_eV": {"rev-vdW-DF2": 4.0}}, "landing_from_above": {"nearest_neighbours_A": {"S": [2.24, 2.26, 2.26], "Ta": [2.82, 2.83, 2.89]}, "guest_hirshfeld_moment_muB": 0.0, "guest_bader_charge_e": 0.73, "largest_move_of_a_sheet_atom_A": 0.33, "cell_moment_muB": {"rev-vdW-DF2": 0.0, "r²SCAN+rVV10": 2.69, "RPBE": 1.64}, "work_function_of_the_upper_face_eV": 5.46}, "top_of_the_path": {"nearest_neighbours_A": {"S": [2.2, 2.4, 2.42, 2.46], "Ta": [2.76, 2.77, 3.15, 3.27]}, "guest_hirshfeld_moment_muB": 0.0, "guest_bader_charge_e": 0.88, "sheet_bonds_opened": ["S–Ta from 2.48 to 4.08 Å", "S–Ta from 2.48 to 4.09 Å", "S–Ta from 2.48 to 3.29 Å", "S–Ta from 2.48 to 3.98 Å"], "sheet_bonds_made": ["S–Ta from 4.15 to 2.50 Å"], "largest_move_of_a_sheet_atom_A": 1.38, "cell_moment_muB": {"rev-vdW-DF2": 0.0, "r²SCAN+rVV10": 0.01, "RPBE": 0.0}, "work_function_of_the_upper_face_eV": 5.7, "energy_of_bending_the_sheet_alone_eV": 5.71}, "structures": {"about": "Cartesian positions in Å, from rev-vdW-DF2, of the guest and of 24 of the sheet's atoms about its way.", "cell": [[13.302, 0.0, 0.0], [-6.651, 11.52, 0.0], [0.0, 0.0, 17.0]], "empty": ["Ta 0.00 1.92 0.00", "S 1.66 0.96 1.57", "S 1.66 0.96 -1.57", "S 0.00 3.84 1.57", "S 0.00 3.84 -1.57", "Ta 3.34 -3.84 0.00", "Ta 1.66 -0.96 0.00", "S 3.32 -1.92 1.56", "S 3.32 -1.92 -1.56", "Ta 3.31 1.92 0.00", "Ta -3.32 -3.83 0.00", "S -1.67 -4.80 1.57", "S -1.67 -4.80 -1.56", "S -3.33 -1.92 1.57", "S -3.33 -1.92 -1.57", "Ta -3.33 1.92 0.00", "S -1.66 0.96 1.57", "S -1.66 0.96 -1.57", "Ta -0.01 -3.83 0.00", "S 1.66 -4.80 1.55", "S 1.66 -4.80 -1.55", "Ta -1.67 -0.96 0.00", "S 0.00 -1.92 1.57", "S 0.00 -1.92 -1.57"], "landing_from_above": ["Mo 0.00 -0.05 2.14", "Ta 0.00 1.98 0.08", "S 1.88 1.11 1.68", "S 1.63 0.94 -1.49", "S 0.00 3.88 1.62", "S 0.00 3.82 -1.55", "Ta 3.31 -3.82 0.00", "Ta 1.69 -0.97 0.07", "S 3.35 -1.94 1.61", "S 3.31 -1.91 -1.54", "Ta 3.37 1.95 -0.04", "Ta -3.31 -3.82 0.00", "S -1.68 -4.86 1.52", "S -1.69 -4.78 -1.61", "S -3.35 -1.94 1.61", "S -3.31 -1.91 -1.54", "Ta -3.37 1.95 -0.04", "S -1.88 1.11 1.68", "S -1.63 0.94 -1.49", "Ta 0.00 -3.92 -0.05", "S 1.68 -4.86 1.52", "S 1.68 -4.78 -1.61", "Ta -1.69 -0.97 0.07", "S 0.00 -2.23 1.66", "S 0.00 -1.89 -1.49"], "top_of_the_path": ["Mo -0.11 -0.87 -1.44", "Ta -0.01 2.04 0.06", "S 1.65 1.13 1.77", "S 1.62 0.88 -1.49", "S 0.02 3.89 1.62", "S 0.01 3.86 -1.54", "Ta 3.38 -3.85 0.07", "Ta 1.97 -0.74 0.37", "S 3.36 -2.03 1.83", "S 3.44 -1.85 -1.33", "Ta 3.38 1.95 0.13", "Ta -3.32 -3.95 -0.34", "S -1.60 -4.67 1.22", "S -1.73 -5.01 -1.88", "S -3.32 -1.99 1.22", "S -3.35 -2.30 -2.32", "Ta -3.27 2.17 0.26", "S -1.69 0.82 1.42", "S -1.52 1.07 -1.78", "Ta 0.02 -3.90 -0.55", "S 1.50 -4.66 1.37", "S 1.91 -4.88 -1.69", "Ta -2.79 -0.78 -0.76", "S -0.07 -1.86 0.76", "S 0.13 -2.64 -2.74"]}, "run_times": ["relaxation with rev-vdW-DF2 in our DFT code (3 atoms): 9 s on 8 vCPUs (AMD EPYC).", "starting structures, relaxed by the learned potential PET-MAD-S 1.6 (48 atoms): 29 s on 4 vCPUs (AMD EPYC).", "rev-vdW-DF2 relaxations in our DFT code, with searches for lower electronic states, 18 runs (48 to 49 atoms): 63 to 462 s each on 16 vCPUs (AMD EPYC).", "a search for resting places and paths, by the learned potential PET-MAD-S 1.6 (49 atoms): 760 s on 8 vCPUs (Intel Xeon).", "rev-vdW-DF2 climbing elastic band in our DFT code, with a search for lower electronic states at its top, 4 runs (49 atoms): 425 to 497 s each on 16 vCPUs (AMD EPYC).", "single points in our DFT code, with searches for lower electronic states, by rev-vdW-DF2, r²SCAN+rVV10, RPBE, 5 runs (1 to 49 atoms): 28 to 1,765 s each on 16 vCPUs (AMD EPYC).", "single points in our DFT code, with searches for lower electronic states, by rev-vdW-DF2 (48 atoms): 183 s on 16 vCPUs (AMD EPYC).", "rev-vdW-DF2 relaxation of the solid metal in our DFT code (1 atoms): 11 s on 8 vCPUs (AMD EPYC)."]}